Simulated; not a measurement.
{"formula": "C12H18", "space_group": "R-3", "property": "effective masses", "method": {"name": "r²SCAN+rVV10 without spin–orbit coupling or phonons, as the bare bands' conductivity masses, averaged over each edge's carriers at 300 K", "program": "The DFT code and BoltzTraP2 26.3.1", "known_error": "We have no test on crystals of molecules or on bands as narrow as its electrons', whose masses depend strongly on the functional, and whose real carriers often hop as small polarons."}, "notes": ["A carrier's mass is the harmonic mean over directions.", "The distance to the next band is the least at one k-point, among the states within 0.1 eV of the edge.", "Coordinates of k are in the reciprocal axes of the conventional cell.", "The remaining notes are on the crystal's structure and ground state.", "A measured crystal that otherwise matches it is reported with a distortion to a lower symmetry, which the calculated one lacks.", "In a crystal of molecules, the gap in r²SCAN+rVV10 was typically 35 to 45% narrower than by G₀W₀ in our tests."], "values": {"electron_mass_mₑ": 3.9, "electron_masses_by_direction_mₑ": {"in the ab plane": 3.2, "along c": 7.2}, "electron_density_of_states_mass_mₑ": 15, "effective_density_of_conduction_states_at_300_K_per_cm3": 1.5e+21, "conduction_bottom_at": "zone-boundary point k = (0.5, 0, 0.5)", "distance_to_the_next_conduction_band_eV": 0.18, "hole_mass_mₑ": 1.6, "hole_masses_by_direction_mₑ": {"in the ab plane": 1.5, "along c": 1.8}, "hole_density_of_states_mass_mₑ": 4.7, "effective_density_of_valence_states_at_300_K_per_cm3": 2.6e+20, "valence_top_at": "Γ", "distance_to_the_next_valence_band_eV": 0.0}, "structure": {"cell": {"a": 8.665, "c": 10.514}, "sites": [["C", "18f", 0.0483, 0.4664, 0.3242], ["C", "18f", 0.0645, 0.8803, 0.001], ["H", "18f", 0.0365, 0.7417, 0.3921], ["H", "18f", 0.0454, 0.2217, 0.7514], ["H", "18f", 0.0745, 0.858, 0.6059]], "relaxed_in": "r²SCAN+rVV10", "starting_structure": "a measured one, of the deuterated compound, from the Crystallography Open Database"}, "ground_state": {"method": "r²SCAN+rVV10", "program": "dft", "energy_above_hull_meV_per_atom": 65, "magnetic_order": "none"}, "notes_on_the_results": {"notes": ["Two bands meet at the valence top, to within 5 meV.", "The remaining notes are on the crystal's structure and ground state.", "The crystal's relaxation began in space group P-1 with 30 atoms in the primitive cell, and ended within 0.03 Å of the higher symmetry of space group R-3."]}, "run_times": {"this_property": ["r²SCAN+rVV10 single point with band energies, 5 runs (30 atoms, 48 k-points): from 6 s (bands at 126 k-points) to 17 s (bands at 273 k-points) on 16 vCPUs, summing to 50 s.", "BoltzTraP2, band interpolation and Boltzmann transport (30 atoms, 5 bands, 663 irreducible k-points): 8 s on 4 vCPUs (Intel Xeon).", "Together these used 14 vCPU-minutes."]}}